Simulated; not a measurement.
{"formula": "Cd3MnSe4", "space_group": "P-43m", "property": "altermagnetism and spin splitting", "method": {"name": "r²SCAN+rVV10", "program": "dft", "known_error": "Its classing of a given order agreed with a second analysis for all 137 antiferromagnets in our tests, so it is as sure as the calculated order and structure."}, "notes": ["These values belong to the calculated collinear order, which may well not be the real one, and another order would have others.", "The remaining notes are on the crystal's structure and ground state.", "Without a U, the gap in r²SCAN+rVV10 of a compound with moments on an open d shell can be several times too narrow.", "r²SCAN+rVV10 can choose the wrong magnetic order, or give one to a crystal that really has none."], "structure": {"cell": {"a": 6.036}, "sites": [["Cd", "3c", 0, 0.5, 0.5], ["Mn", "1a", 0, 0, 0], ["Se", "4e", 0.2424, 0.2424, 0.2424]], "relaxed_in": "r²SCAN+rVV10", "starting_structure": "a calculated one, made by putting other elements into a structure from the Materials Project or the Crystallography Open Database and relaxing it with the learned potential PET-OMat"}, "values": {"is_altermagnet": false, "largest_spin_moment_within_a_sphere_μB": 4.3}, "ground_state": {"method": "r²SCAN+rVV10", "program": "dft", "energy_above_hull_meV_per_atom": 12, "magnetic_order": "antiferromagnetic"}, "notes_on_the_results": {"notes": ["In the calculated order, spins are opposed in 1/3 of the Mn–Mn pairs at 6.04 Å and in 2/3 at 8.54 Å. The real crystal's pattern can be another.", "It isn't an altermagnet, since a translation takes one spin's atoms to the other's, which makes the two spins' bands the same at every k-point. None of the orders that were searched is one."]}}